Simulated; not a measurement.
{"formula": "TlCuOsCl6", "space_group": "C2", "property": "orbital make-up of the electronic states", "method": {"name": "r²SCAN+rVV10, with Löwdin's projections of the states", "program": "our DFT code", "known_error": "In our tests on 61 crystals, our DFT code and VASP agreed within 0.05 eV on a centre and 1 point on a share nine times in ten, but another choice of orbitals often changes a share by 10 to 60% of itself, and typically moves a centre by 0.1 eV, or by 0.3 for an early metal's d and 0.7 for a metal's p."}, "notes": ["Our DFT code projects the states on free atoms' orbitals, made orthogonal by Löwdin's method, and our own script averages over energy, so counts and shares are approximate.", "A shell's centre is the mean energy of the middle 80% of its filled states, over all its element's atoms, and its marks are the means around their 10% and 90% points. Its count includes its share of the bonds, so a formally empty shell has one too.", "Energies are from the valence-band top, and states are counted down to −12 eV, or −17 for Tl 6s, Tl 6p and Cl 3p. A shell may have gaps between its marks, so its centre is a mean and needn't be a level. Weight in a distant band can pull a mark far out, and the centre too.", "The shares of the highest filled and the lowest empty state are means over any states that are degenerate with them. Those within 0.3 eV can differ, since a flatter band nearby can outweigh that state.", "The rest of the states lies in shells that aren't named, such as most elements' outer s, or in no orbital, as between the atoms. Most metals' empty p shells aren't projected on, so their neighbours' counts and shares take in part of that weight.", "These states are calculated without spin–orbit coupling, which would split Os 5d and Tl 6p, and could mix or swap the make-up of the band edges.", "The remaining notes are on the crystal's structure and ground state.", "r²SCAN binds monovalent Cu in halides too weakly against divalent Cu and the metal, by 0.3 to 0.5 eV for each Cu atom in our tests against measurement. So it makes the real CuCl, CuBr and CuI unstable, and halides with less Cu too stable.", "Without a U, the gap in r²SCAN+rVV10 of a compound with moments on an open d shell can be several times too narrow.", "With spin–orbit coupling a gap in r²SCAN+rVV10 is usually too narrow, so it needn't be nearer the real one than the gap without.", "The magnetic orders were compared without spin–orbit coupling, which is strong on Os, and can change which is lowest.", "r²SCAN+rVV10 can choose the wrong magnetic order, or give one to a crystal that really has none."], "caution": "The crystal's structure or ground state is in some doubt; see the notes after the results.", "values": {"filled_shells": {"Tl 6s": {"electrons_per_atom": 2.0, "centre_eV": -4.34, "lower_mark_eV": -6.6, "upper_mark_eV": -2.0}, "Tl 6p": {"electrons_per_atom": 0.7, "centre_eV": null, "lower_mark_eV": null, "upper_mark_eV": -1.2}, "Cu 3d": {"electrons_per_atom": 9.6, "centre_eV": -1.95, "lower_mark_eV": -4.1, "upper_mark_eV": -0.8}, "Os 5d": {"electrons_per_atom": 6.3, "centre_eV": -2.96, "lower_mark_eV": -5.9, "upper_mark_eV": -0.2}, "Cl 3p": {"electrons_per_atom": 5.4, "centre_eV": -3.95, "lower_mark_eV": -6.0, "upper_mark_eV": -1.8}}, "shares_within_0.3_eV_of_the_valence_band_top_percent": {"Os 5d": 57, "Cl 3p": 26, "Cu 3d": 12, "Tl 6p": 1, "Tl 6s": 1, "the rest": 3}, "shares_within_0.3_eV_of_the_conduction_band_bottom_percent": {"Os 5d": 44, "Cl 3p": 28, "Cu 3d": 23, "Tl 6p": 2, "the rest": 2}, "shares_of_the_highest_filled_state_percent": {"Os 5d": 61, "Cl 3p": 28, "Cu 3d": 5, "Tl 6s": 2, "the rest": 4}, "shares_of_the_lowest_empty_state_percent": {"Cu 3d": 36, "Os 5d": 31, "Cl 3p": 25, "Tl 6p": 4, "the rest": 3}, "other_spins_edge_below_the_valence_band_top_eV": 0.33, "other_spins_edge_above_the_conduction_band_bottom_eV": 1.74, "top_and_bottom_have_opposite_spins": false}, "structure": {"cell": {"a": 6.453, "b": 10.503, "c": 6.941, "beta": 92.59}, "sites": [["Tl", "2a", 0, 0, 0], ["Cu", "2b", 0, 0.6884, 0.5], ["Os", "2b", 0, 0.3484, 0.5], ["Cl", "4c", 0.1335, 0.5182, 0.6957], ["Cl", "4c", 0.159, 0.203, 0.7099], ["Cl", "4c", 0.1961, 0.841, 0.6729]], "relaxed_in": "r²SCAN+rVV10", "starting_structure": "a calculated one from the Alexandria database"}, "ground_state": {"method": "r²SCAN+rVV10", "program": "our DFT code", "energy_above_hull_meV_per_atom": 85, "magnetic_order": "ferromagnetic"}, "notes_on_the_results": {"notes": ["Part of Tl 6p lies far down, among the s bands, which pull its lower mark down to −16.3 eV, and can pull its centre too, which comes out at −6.79 eV, so neither is given as a value.", "The remaining notes are on the crystal's structure and ground state.", "The crystal's relaxation began in space group P312 with 9 atoms in the primitive cell, and didn't keep that symmetry."]}, "run_times": {"this_property": ["Our DFT code, r²SCAN+rVV10 single point with density of states (36 atoms, 45 k-points, 240-point k-mesh for the density of states, spin-polarised): 20 min on 16 vCPUs (Intel Xeon)."]}}